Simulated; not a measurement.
{"film": "amorphous In–Ga oxide (In:Ga = 3:1)", "defect": "one H in an oxygen vacancy", "method": "Plane-wave PAW DFT in VASP 6.6.1, with the potentials In_d, Ga_d_GW, Zn, O and H, at 450 eV, in a periodic amorphous cell of about 72 metal atoms, made self-consistent at the one k-point (¼, ¼, ¼). Each run begins with a rough one in PBEsol, which in a charged cell gives a BRMIX warning, as it starts from neutral atoms. Every run is a single point at a structure that r²SCAN relaxed in our DFT code, in a cell that a learned potential had quenched. A defect's structure is a minimum from a search about one site. It needn't be the lowest there, nor its charge the stable one. The cell has one defect for about 100 O, and a uniform background cancels any charge. Its O are matched to the perfect film's by the least movement, which also names any vacant site, and a distance from the defect is from the nearest of that site and its H. r²SCAN and LAK are meta-GGAs, and HSE06 is a screened hybrid. A shift is a core electron's binding energy, as XPS sees it, less its element's mean in the perfect cell. An initial-state shift has no hole, and is that of the depth of r²SCAN's 1s level, for the metals too. A shift with the hole comes from the cost in total energy of taking an electron from one atom's O 1s, In 3d, Ga 2p or Zn 2p shell and out of the cell, while the valence electrons relax, without spin, and the atoms and the other core electrons are held. That cost less the 1s level's depth is set against its mean over eight O, or two atoms of that metal, drawn at random from the perfect cell, and the difference is added to the initial-state shift. A defect's cell is aligned with the perfect one on the levels of the half of the atoms that lie furthest from the defect. The atoms described are any hydroxyl's O, the nearest metal to any H on metal and, where electrons are trapped, the nearby metal or pair of metals whose spheres gain most s electrons in r²SCAN. Beside an H, those must also match the metals that hold the electrons in our DFT code. If that leaves no O or no metal, the most changed one is added, which is that within 4 Å whose 1s level the defect moves most, up or down. In, Ga and Zn count as bonded to O within 2.65, 2.35 and 2.5 Å, and to H within 2.45, 2.2 and 2.25, and H to O within 1.3.", "film's_making": "The film is modelled by 8 cubic, periodic and stoichiometric cells of 180 atoms, with no surface and no hydrogen of their own. A learned potential cooled each from a melt, at 10 K/ps from 1,900 to 700 K, at no pressure. r²SCAN relaxed the cells to zero pressure, though a cube keeps a shear stress of about 1 GPa, and aged them: it put a vacancy (neutral, and +2) or a proton at each O, or a hydride beside each metal atom, relaxed, undid that and relaxed again, and kept any form that was over 0.04 eV lower with no O–O or metal–metal bond. A wider search can still find lower ones. A sputtered or ALD film isn't made so, and its structure may differ.", "known_errors": "An initial-state shift can have the wrong sign beside a defect: in our first 450 or so defects, r²SCAN's hole added 0.4 to 1.0 eV at a hydroxyl, and took 0.3 to 1.0 eV from a metal with trapped electrons, 0.2 ± 0.1 from a hydride's metal and 0.1 ± 0.2 from an O beside a vacancy. Beside a charged defect that was alone, with no free carriers, the shifts would be roughly 0.2 eV higher for each positive charge and lower for each negative one, which can be 100% of them, and that isn't added. The few drawn atoms leave the zero of the shifts with a hole unsure by about 0.04 eV, or 8% of a shift of 0.5 eV. In five defects' cells, a cutoff of 600 eV or four k-points moved r²SCAN's shifts by at most 0.01 eV, or 2% of their mean size. Between gases, such shifts were within about 5% of those of PySCF with all electrons, though each metal had only two or three gases. No larger cell was tried, and no second code has repeated a film.", "lab_check": "Against hydroxyls' measured O 1s shifts in eight crystalline hydroxides and oxyhydroxides, r²SCAN's were 14% (0.16 eV) off on average, mostly too small, which passes our bar of 25%. LAK's and HSE06's were 12% off. In amorphous InGaZnO₄, ZnGa₂O₄ and ZnAl₂O₄, seven separations of O 1s from a metal's line, less the same in that metal's own oxide, were 92% (0.23 eV) off in r²SCAN, which misses that bar, though the sources themselves scatter by 0.1 to 0.3 eV. The shifts of metal–metal bonds in GaSe and InSe had the right sign and were 33% too small, but are too few for a test. No shift at a vacancy or a hydride was checked.", "series": "XPS shifts: single H atoms in oxygen vacancies in amorphous In–Ga oxide (In:Ga = 3:1)", "cell": {"name": "cell 5, site 89", "atoms_with_no_defect": "In54 Ga18 O108", "side_Å": 13.21, "film's_density_g/cm³": 6.51}, "charge": "−1", "hydrogen_is": "H on metal", "metals_about_the_vacant_site_in_the_perfect_film": "In4", "atoms_within_4_Å_of_the_defect_or_described_below,_by_their_numbers_in_this_cell,_xyz_in_Å": "the vacant site: -0.02 -0.13 -0.27; H 179: 0.00 0.00 0.00; In 2: -0.94 -1.39 1.03; In 6: 0.97 1.34 1.14; In 10: 1.34 -1.23 -1.73; In 35: -1.82 1.10 -1.11; O 85: 0.31 -2.60 -0.51; O 135: -0.86 2.43 0.33; O 96: -2.60 0.08 0.80; O 168: -0.49 0.72 2.67; O 111: 2.12 2.26 -0.35; O 148: 0.53 -2.10 2.30; O 99: -2.62 -0.49 -2.16; O 79: 2.86 -1.65 -0.16; O 136: 2.63 0.21 2.03; O 143: -0.89 1.84 -2.87; In 18: -2.12 1.81 1.97; O 139: 0.13 -1.09 -3.57; O 153: -2.23 -2.79 0.12; In 23: 3.06 0.99 -1.78; In 34: 1.89 -3.31 0.88", "about_this_form": ["In r²SCAN this form's highest filled level lies over the conduction edge or within 0.3 eV of it, so in a larger cell the band may take its electrons.", "Its H is bonded as at charge +1, and metals nearby trap the two further electrons. Except in Ga-rich films with no In, such forms nearly always lie over their site's form at +1 in HSE06, even with the Fermi level at the conduction edge."], "atoms": [{"line": "O 1s of atom 79", "is": "the most changed O within 4 Å", "neighbours_(and_how_many_O_each_metal_has)": "Ga at 1.86 Å (5 O), In at 2.19 Å (6 O), In at 2.23 Å (4 O), In at 2.24 Å (6 O)", "from_the_defect_Å": 3.26, "in_the_perfect_film": "Ga at 2.10 Å (6 O), In at 2.12 Å (5 O), In at 2.19 Å (5 O), In at 2.28 Å (6 O)", "moved_from_there_Å": 1.04, "initial-state_shift_in_r²SCAN_eV": -0.51, "of_which_the_change_from_the_perfect_film_eV": -0.94, "shift_with_the_hole_eV": {"r²SCAN": -0.6, "LAK": -0.66, "HSE06": -0.66}}, {"line": "In 3d of atom 2", "is": "the nearest metal to an H on metal", "neighbours": "O at 2.07, 2.11, 2.22 and 2.32 Å; H at 1.97 Å; nearest metal In at 3.33 Å", "from_the_defect_Å": 1.97, "in_the_perfect_film": "O at 2.10, 2.14, 2.21, 2.22, 2.35 and 2.46 Å; nearest metal In at 3.27 Å", "moved_from_there_Å": 0.35, "initial-state_shift_in_r²SCAN_eV": 0.78, "of_which_the_change_from_the_perfect_film_eV": 0.39, "shift_with_the_hole_eV": {"r²SCAN": 0.51, "LAK": 0.53, "HSE06": 0.53}}, {"line": "In 3d of atom 10", "is": "a metal with a share of the trapped electrons", "neighbours": "O at 2.11, 2.21, 2.23 and 2.24 Å; nearest metal In at 2.81 Å", "from_the_defect_Å": 2.28, "in_the_perfect_film": "O at 2.02, 2.08, 2.12, 2.15 and 2.27 Å; nearest metal In at 3.29 Å", "moved_from_there_Å": 0.4, "s_electrons_gained_in_r²SCAN": 0.14, "initial-state_shift_in_r²SCAN_eV": 0.04, "of_which_the_change_from_the_perfect_film_eV": -0.08, "shift_with_the_hole_eV": {"r²SCAN": -0.57, "LAK": -0.63, "HSE06": -0.64}}, {"line": "In 3d of atom 23", "is": "a metal with a share of the trapped electrons", "neighbours": "O at 2.13, 2.18, 2.21 and 2.23 Å; nearest metal In at 2.81 Å", "from_the_defect_Å": 3.61, "in_the_perfect_film": "O at 2.08, 2.12, 2.15, 2.17 and 2.19 Å; nearest metal Ga at 3.23 Å", "moved_from_there_Å": 0.35, "s_electrons_gained_in_r²SCAN": 0.1, "initial-state_shift_in_r²SCAN_eV": -0.02, "of_which_the_change_from_the_perfect_film_eV": -0.28, "shift_with_the_hole_eV": {"r²SCAN": -0.59, "LAK": -0.66, "HSE06": -0.65}}], "other_atoms_within_4_Å": {"columns": "the atom (and its neighbours), its distance from the defect in Å, its initial-state shift in r²SCAN, and the change in that from the perfect film, in eV", "rows": ["In 6 (5 O and 1 H, was 6 O) 2.01 0.32 0.24", "In 35 (5 O and 1 H, was 6 O) 2.34 0.40 0.46", "O 85 (In4, was In3) 2.50 -0.20 0.21", "O 135 (In3Ga) 2.60 0.37 0.04", "O 96 (In4) 2.72 0.58 0.29", "O 168 (In3, was In4) 2.81 0.20 -0.23", "O 111 (In3) 3.12 -0.18 -0.08", "O 148 (In4) 3.16 0.17 0.04", "O 99 (In4) 3.24 -0.19 0.06", "O 136 (In3Ga) 3.33 0.16 -0.07", "O 143 (In4) 3.38 0.01 0.09", "In 18 (5 O) 3.42 0.31 -0.08", "O 139 (In4) 3.45 0.22 -0.23", "O 153 (In4) 3.48 -0.04 0.07", "In 34 (6 O) 3.88 -0.15 -0.24"]}, "initial-state_shifts_in_r²SCAN_of_the_cell's_107_O": {"mean_change_from_the_perfect_film_of_the_12_within_4_Å_eV": -0.06, "greatest_eV": {"here": 0.8, "at_the_same_sites_in_the_perfect_film": 0.96}, "number_over_+0.8_eV": {"here": 1, "at_the_same_sites_in_the_perfect_film": 1}}, "rough_addition_to_the_shifts_beside_the_defect_if_it_were_alone,_with_no_background_or_free_carriers,_as_a_point_charge_in_the_film's_calculated_static_permittivity_eV": -0.17, "mean_seconds_for_one_hole_on_16_vCPUs,_with_the_last_two_starting_from_r²SCAN's_orbitals": {"the start in PBEsol": 257, "r²SCAN": 400, "LAK": 520, "HSE06": 2360}, "run_times": ["r²SCAN ground state, with core levels and field gradients, in VASP, 2 runs (180 atoms): 562 to 752 s each on 16 vCPUs (AMD EPYC).", "single points with a core hole in r²SCAN, then LAK, then HSE06, in VASP, 4 runs (180 atoms): 2,934 to 3,785 s each on 16 vCPUs (AMD EPYC, Intel Xeon).", "LAK ground state, with core levels and field gradients, in VASP (180 atoms): 703 s on 16 vCPUs (Intel Xeon).", "HSE06 ground state, with core levels and field gradients, in VASP (180 atoms): 4,020 s on 16 vCPUs (AMD EPYC)."]}